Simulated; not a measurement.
{"formula": "KVTeO6", "space_group": "P-31c", "property": "refractive index and optical absorption", "method": {"name": "r²SCAN by independent particles, moved to HSE06's gap, without excitons, local fields, phonons or spin–orbit coupling", "program": "dft", "known_error": "In our tests on 54 crystals with direct gaps over 1.2 eV, it missed the refractive index measured below the gap by 3% on average, while Abbe numbers were about a quarter too high, and absorption near the edge was often only half the measured."}, "notes": ["If p, d or f levels of Te form a band edge, spin–orbit coupling mixes them, which can brighten a weak or forbidden transition, though not one that parity forbids.", "The onsets share the error of HSE06's gap. In our tests on 25 oxides of early transition metals to which it gave 2 to 4 eV, HSE06 missed the measured gap, mostly an edge of absorption, by 0.4 eV on average, and was usually too wide.", "The remaining notes are on the crystal's structure and ground state.", "The gap in r²SCAN is typically 20 to 30% too narrow, by our tests."], "structure": {"cell": {"a": 5.109, "c": 11.887}, "sites": [["K", "2b", 0, 0, 0], ["V", "2c", "1/3", "2/3", 0.25], ["Te", "2d", "2/3", "1/3", 0.25], ["O", "12i", 0.007, 0.3954, 0.1597]], "relaxed_in": "r²SCAN", "starting_structure": "a calculated one from the Alexandria database"}, "values": {"refractive_index_at_long_wavelengths": 2.01, "electronic_permittivity": 4.03, "refractive_index_at_589_nm": 2.1, "refractive_index_at_589_nm_by_polarisation": {"across c": 2.17, "along c": 1.95}, "birefringence_at_long_wavelengths": 0.187, "birefringence_at_589_nm": 0.224, "abbe_number": 13, "onset_of_direct_absorption_at_1_per_μm_eV": 3.54, "onset_above_band_gap_eV": 0.52, "onset_of_direct_absorption_at_10_per_μm_eV": 3.77, "direct_absorption_at_589_nm_per_μm": 0, "efficiency_of_an_ideal_solar_cell_0.5_μm_thick_by_direct_absorption_percent": 1.2}, "ground_state": {"method": "r²SCAN", "program": "dft", "energy_above_hull_meV_per_atom": 56, "magnetic_order": "none"}, "notes_on_the_results": {"notes": ["Every transition is moved up by 1.14 eV, which makes the least direct gap 3.19 eV, as in HSE06. The band gap in HSE06 is 3.01 eV, and without phonons nothing is absorbed between the two.", "The transition across r²SCAN's least direct gap, at Γ, is forbidden or nearly so: its Kane energy 2|p|²/m is under 0.01 eV. The first transition at that point whose mean Kane energy is 1 eV or more lies 0.95 eV higher.", "Direct absorption that is under 1 per μm, but can still matter in a thick piece, begins at the least direct gap of 3.19 eV.", "The polarisations' onsets lie close together: their spread, from where one reaches 1 per μm to where all do, is 0.04 eV.", "Up to 10 eV, the mean ε₂, smoothed by 0.1 eV, has peaks of 6.4 at 4.4 eV, 6.7 at 7.2 eV, 3.2 at 8.2 eV and 3.2 at 8.7 eV.", "Sunlight (AM1.5G) offers 1.8 mA/cm² above the band gap of 3.01 eV, of which a film 500 nm thick on a mirror, with no reflection at its front, absorbs 0.5 by direct transitions. With only the radiative loss of a perfect absorber with that gap, a film's efficiency would be 1.2%.", "The remaining notes are on the crystal's structure and ground state.", "The crystal lies 56 meV per atom above another structure of this formula, one from our own calculations in space group Ima2."]}, "run_times": {"this_property": ["HSE06 single point with band energies (18 atoms, 48 k-points, bands at 2 k-points): 21 s on 16 vCPUs (AMD EPYC).", "r²SCAN single point with independent-particle optics (18 atoms, 75 k-points, 141 bands, k·p interpolation between the k-points): 71 s on 4 vCPUs (Intel Xeon).", "r²SCAN single point with independent-particle optics (18 atoms, 75 k-points, 1 k-point for the optics, 37 empty bands): 31 s on 4 vCPUs (Intel Xeon).", "Together these used 12 vCPU-minutes."]}}